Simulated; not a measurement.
{"formula": "BaSr7Ti8O24", "space_group": "Pm-3m", "property": "band gap under pressure", "method": {"name": "r²SCAN, from cells of slightly less and more volume with the shape and atoms relaxed, at 0 K", "program": "dft", "known_error": "In our tests of r²SCAN on nine mostly stiff crystals without moments, the gap's dE/d ln V was on average 1.0 eV from the measured one and its dE/dP 7 meV per GPa, though a soft crystal's error per GPa can be many times that."}, "notes": ["The remaining notes are on the crystal's structure and ground state.", "The gap in r²SCAN is typically 20 to 30% too narrow, by our tests."], "values": {"gap_slope_with_pressure_meV_per_GPa": 12.2, "gap_slope_with_log_volume_eV": -2.29, "least_direct_gap_slope_with_log_volume_eV": null, "hydrostatic_bulk_modulus_GPa": 188}, "structure": {"cell": {"a": 7.836}, "sites": [["Ba", "1a", 0, 0, 0], ["Sr", "1b", 0.5, 0.5, 0.5], ["Sr", "3c", 0, 0.5, 0.5], ["Sr", "3d", 0.5, 0, 0], ["Ti", "8g", 0.2513, 0.2513, 0.2513], ["O", "12i", 0, 0.2532, 0.2532], ["O", "12j", 0.5, 0.2513, 0.2513]], "relaxed_in": "r²SCAN", "starting_structure": "a calculated one from the Materials Project"}, "ground_state": {"method": "r²SCAN", "program": "dft", "energy_above_hull_meV_per_atom": 3, "band_gap_eV": 2.25, "magnetic_order": "none"}, "notes_on_the_results": {"notes": ["With 2% less and more volume (steps of 0.02 in ln V), and the shape and atoms relaxed, the pressure changes by +3.93 and −3.60 GPa, which is a bulk modulus of 188 GPa.", "The r²SCAN gap changes by +46 meV when squeezed and by −46 meV when stretched, so dE/d ln V is −2.29 eV and dE/dP is 12.2 meV per GPa.", "The least direct gap is given no slope, since the cell folds the bands of a smaller one."]}, "run_times": {"this_property": ["r²SCAN relaxation in a fixed cell, 3 runs (40 atoms, 5×5×5 k-mesh): from 12 s (1 step) to 23 s (3 steps) on 16 vCPUs (AMD EPYC), summing to 54 s.", "r²SCAN single point with band energies, 3 runs (40 atoms, 3×3×3 k-mesh, bands at 16 k-points): 12 to 13 s each on 16 vCPUs (AMD EPYC), summing to 38 s.", "Together these used 25 vCPU-minutes."]}}